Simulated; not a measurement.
{"formula": "ScGaAl", "space_group": "Pnma", "property": "Bader charges", "method": {"name": "r²SCAN, with Bader's analysis of the density", "program": "our DFT code", "known_error": "In our tests on over 100 crystals, our DFT code's and VASP's mean charges of an element differed by 0.01 e in the median, and by about 0.3 e at most, in perchlorates, where our DFT code's match a calculation with all the electrons."}, "notes": ["A Bader charge is not an oxidation state: in a salt it's usually smaller, and in an alloy it also counts how the atoms share the space.", "Our own script averages the atoms' charges, and gives any maximum of the density on a bond between two like atoms of a non-metal or metalloid to those atoms.", "Electrons between the atoms, as in an electride, count as an atom's unless the density has a maximum there."], "structure": {"cell": {"a": 6.671, "b": 4.06, "c": 7.965}, "sites": [["Sc", "4c", 0.0163, 0.25, 0.1819], ["Ga", "4c", 0.2688, 0.25, 0.8863], ["Al", "4c", 0.1629, 0.25, 0.5692]], "relaxed_in": "r²SCAN", "starting_structure": "a calculated one from the Alexandria database"}, "values": {"mean_charges_e": {"Sc": 1.44, "Ga": -2.24, "Al": 0.8}, "mean_basin_volumes_Å3": {"Sc": 12.3, "Ga": 28.1, "Al": 13.6}}, "ground_state": {"method": "r²SCAN", "program": "our DFT code", "energy_above_hull_meV_per_atom": 4, "magnetic_order": "none"}, "run_times": {"this_property": ["Our DFT code, r²SCAN single point with Bader charges (12 atoms, 420 k-points): 12 s on 16 vCPUs (AMD EPYC)."]}}